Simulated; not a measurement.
{"formula": "Ag3Ni2F7", "space_group": "I4/mmm", "property": "phonon spectrum", "method": {"name": "harmonic phonons by finite displacements in r²SCAN+U", "program": "Our DFT code for the forces and phonopy 4.13 for the dynamical matrices, with our own scripts for the force constants, their interpolation and the sums", "known_error": "In our tests of r²SCAN, 11 of 136 crystals with a measured structure had an imaginary mode, and in 7 crystals whose lowest mode was at 20i to 73i cm⁻¹, VASP's lay within 9 cm⁻¹ of it. Those tests had phonopy's usual interpolation, and not this one, which hasn't been tested against measurement. It's least sure for the softest sound waves, which it can make too stiff or too soft, above all in layers, chains or molecules."}, "notes": ["The force constants are from frozen waves at 5 distinct wavevectors, on a superlattice that is at least 7 Å across.", "Its magnetic state has less symmetry than its space group, as has any distortion that comes with it, which can split modes, and where it makes two kinds of one named point, the softer is listed.", "The LO–TO splitting is from Born charges and ε∞ found by perturbation theory in our DFT code with PBEsol+U, on the crystal as relaxed in PBEsol+U, with a U of 6.2 eV on Ni, so the longitudinal modes and the highest frequency are less sure than the rest.", "The optical frequencies at Γ are without the shift of the longitudinal modes.", "The zone's boundary is listed only where a wave doubles the cell.", "A negative frequency is an imaginary one.", "Wavevectors q are in the reciprocal axes of the conventional cell.", "The remaining notes are on the crystal's structure and ground state.", "In our tests on five chlorides and bromides, the gap in r²SCAN with a U was up to 1.5 eV too narrow. We have tested no fluoride, whose gap may be several eV too narrow.", "r²SCAN+U can choose the wrong magnetic order, or give one to a crystal that really has none."], "caution": "Some of these results are doubtful; see the notes after them.", "values": {"has_imaginary_modes": true, "most_imaginary_frequency_cm-1": -116, "most_imaginary_at": "q = (1/2, 1/2, 0)", "highest_frequency_cm-1": 569, "optical_frequencies_at_gamma_cm-1": [34, 34, 41, 41, 58, 58, 83, 83, 85, 103, 103, 111, 111, 111, 137, 141, 141, 153, 154, 178, 194, 194, 208, 208, 244, 296, 436, 452, 497, 510, 510, 511, 511], "highest_longitudinal_frequency_at_gamma_cm-1": 549, "frequencies_at_zone_boundary_cm-1": {"q = (1/2, 1/2, 0)": [-116, -115, -106, -104, -44, 14, 48, 54, 56, 56, 57, 58, 58, 88, 95, 132, 147, 174, 176, 186, 221, 224, 235, 240, 253, 297, 297, 303, 303, 392, 412, 430, 430, 457, 553, 569], "q = (1/2, 0, 1/2)": [-98, 41, 41, 42, 45, 56, 58, 62, 65, 72, 78, 81, 96, 104, 124, 126, 133, 140, 158, 160, 167, 183, 199, 208, 211, 243, 251, 311, 331, 400, 417, 457, 508, 509, 517, 537], "q = (0, 0, 1)": [12, 12, 31, 31, 45, 45, 59, 59, 70, 73, 73, 80, 103, 109, 109, 111, 111, 128, 141, 141, 153, 154, 191, 191, 198, 210, 210, 280, 300, 437, 485, 510, 510, 511, 511, 526]}, "dispersion_cm-1": {"(ζ, 0, 0)": {"ζ = 0": [0, 0, 0, 34, 34, 41, 42, 58, 83, 83, 85, 102, 103, 110, 111, 111, 111, 137, 141, 142, 153, 154, 178, 194, 194, 208, 244, 265, 296, 436, 452, 497, 510, 510, 511, 549], "ζ = 1/2*": [-98, 38, 40, 41, 45, 55, 58, 65, 66, 72, 78, 80, 96, 104, 126, 130, 132, 133, 158, 163, 165, 183, 200, 206, 212, 242, 252, 311, 331, 400, 417, 457, 508, 509, 517, 537], "ζ = 1": [12, 12, 31, 31, 45, 45, 59, 59, 70, 73, 73, 80, 103, 109, 109, 111, 111, 128, 141, 141, 153, 154, 191, 191, 198, 210, 210, 280, 300, 437, 485, 510, 510, 511, 511, 526]}, "(ζ, ζ, 0)": {"ζ = 0": [0, 0, 0, 34, 34, 41, 42, 58, 83, 83, 85, 102, 103, 110, 111, 111, 111, 137, 141, 142, 153, 154, 178, 194, 194, 208, 244, 265, 296, 436, 452, 497, 510, 510, 511, 549], "ζ = 1/4*": [-55, -31, 30, 44, 46, 51, 52, 56, 56, 66, 68, 71, 74, 88, 101, 115, 143, 143, 173, 188, 194, 195, 206, 219, 230, 245, 254, 258, 289, 408, 427, 463, 477, 477, 552, 558], "ζ = 1/2": [-116, -115, -106, -104, -44, 14, 48, 54, 56, 56, 57, 58, 58, 88, 95, 132, 147, 174, 176, 186, 221, 224, 235, 240, 253, 297, 297, 303, 303, 392, 412, 430, 430, 457, 553, 569]}, "(0, 0, ζ)": {"ζ = 0": [0, 0, 0, 34, 34, 41, 41, 58, 58, 83, 83, 91, 103, 103, 111, 111, 111, 141, 141, 153, 154, 159, 178, 194, 194, 208, 208, 278, 296, 452, 469, 510, 510, 511, 511, 526], "ζ = 1/2*": [8, 8, 32, 32, 40, 43, 43, 58, 58, 78, 78, 88, 106, 106, 110, 111, 111, 140, 141, 141, 153, 154, 191, 192, 192, 209, 209, 279, 298, 443, 478, 510, 510, 511, 511, 526], "ζ = 1": [12, 12, 31, 31, 45, 45, 59, 59, 70, 73, 73, 80, 103, 109, 109, 111, 111, 128, 141, 141, 153, 154, 191, 191, 198, 210, 210, 280, 300, 437, 485, 510, 510, 511, 511, 526]}}, "density_of_states": {"bin_width_cm-1": 40, "percent_of_modes": [5, 22, 11, 8, 9, 10, 5, 4, 0, 1, 5, 5, 4, 5, 1], "percent_imaginary": 5.2}, "mean_frequency_cm-1": null, "zero_point_energy_meV_per_atom": null, "vibrational_entropy_J_per_K_mol_atoms": null, "isochoric_heat_capacity_J_per_K_mol_atoms": null}, "structure": {"cell": {"a": 3.945, "c": 19.953}, "sites": [["Ag", "2a", 0, 0, 0], ["Ag", "4e", 0, 0, 0.1868], ["Ni", "4e", 0, 0, 0.4003], ["F", "2b", 0, 0, 0.5], ["F", "4e", 0, 0, 0.3011], ["F", "8g", 0, 0.5, 0.0971]], "relaxed_in": "r²SCAN+U (U = 2.4 eV on Ni)", "starting_structure": "a calculated one from the Alexandria database"}, "ground_state": {"method": "r²SCAN+U", "program": "our DFT code", "energy_above_hull_meV_per_atom": 32, "magnetic_order": "antiferromagnetic"}, "notes_on_the_results": {"notes": ["For the interpolation, each force constant, apart from the dipoles' part, which is summed by Ewald's method, is shared among its pair's periodic images, with weights that fall as the seventh power of their distance, and the shares are then adjusted to meet Born and Huang's conditions of rotational invariance and zero stress. That leaves the modes at the superlattice's own wavevectors as they were calculated.", "There are imaginary modes at 3 of the 5 wavevectors that were calculated. The lowest calculated mode is 116i cm⁻¹ at q = (1/2, 1/2, 0). It has 100% of its kinetic energy on F, and moves the atoms mostly perpendicular to c. F moves furthest. So the crystal would distort at 0 K, unless zero-point motion prevents it. Heat can make such a structure stable, which harmonic phonons can't show.", "The sums over the modes don't count as values, since they need every mode to be real. With every imaginary mode, which is 5.2% of all, taken as a real one of the same size, the sums over the zone give a mean frequency of 199 cm⁻¹, a zero-point energy of 37.0 meV per atom, and at 298 K an entropy of 35.9 and a heat capacity of 22.4 J/(K·mol of atoms). The lowest gap in the spectrum runs from 331 to 392 cm⁻¹.", "The forces are those of its calculated antiferromagnetic order at 0 K.", "The dispersion's lines are in the reciprocal axes of the conventional cell, and run from Γ up to the wave that doubles the primitive cell. A point with * is interpolated, which is least sure for the lowest branches, and can make a real mode imaginary, or an imaginary one real. At ζ = 0 the longitudinal modes have their shift for that direction. On a superlattice under 10 Å across, a low mode with * can be off by half or more, as one was in our test of HfVGe. The moments make some equivalent directions unlike. Each line is only one of those, and its indices don't say which."]}, "run_times": {"this_property": ["Our DFT code, r²SCAN+U single point, 54 runs (spin-polarised): from 26 s (24 atoms, 96 k-points) to 3.0 min (48 atoms, 48 k-points) on 16 vCPUs, summing to 85 min.", "Our DFT code, PBEsol+U single point (24 atoms, 32 k-points, spin-polarised): 20 s on 4 vCPUs (AMD EPYC).", "Our DFT code, PBEsol+U relaxation, 2 runs (24 atoms, spin-polarised): 16 s (32 k-points, 6 steps) and 21 s (128 k-points, 2 steps) on 16 vCPUs (AMD EPYC).", "Our DFT code, PBEsol+U single point with band energies, 2 runs (24 atoms, 128 k-points, spin-polarised): 21 s (bands at 15 k-points) and 27 s (bands at 44 k-points) on 16 vCPUs (AMD EPYC).", "Our DFT code, PBEsol+U DFPT permittivity and Born charges with their ground state (24 atoms, 72 k-points, further k-points of its own for the field's response, spin-polarised): 2.9 min on 16 vCPUs (Intel Xeon).", "phonopy, phonon spectrum and thermal properties from given force constants (12 atoms): 7 s on 4 vCPUs (Intel Xeon).", "phonopy, phonon spectrum and thermal properties from given force constants (12 atoms): 27 s on 1 vCPU (Intel Xeon).", "phonopy, phonon density of states from given force constants (12 atoms): 9 s on 1 vCPU (Intel Xeon).", "phonopy, phonon dispersion from given force constants (12 atoms): 1 s on 1 vCPU (Intel Xeon).", "Together these used 24 vCPU-hours."]}}